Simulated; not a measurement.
{"formula": "Cs2CmF6", "space_group": "P-3m1", "property": "refractive index and optical absorption", "method": {"name": "r²SCAN by independent particles, moved to HSE06's gap, without excitons, local fields, phonons or spin–orbit coupling", "program": "dft", "known_error": "We have no test on magnets, and in our tests on 54 other crystals with direct gaps over 1.2 eV, it missed the refractive index measured below the gap by 3% on average."}, "notes": ["Spin–orbit coupling, which is left out, narrows the band gap by an estimated 0.11 eV, and may move the onsets by as much.", "The onsets share the error of HSE06's gap. We have no test on such magnets, and in our tests on four magnetic dioxides of actinides HSE06 missed the measured gap by 0.3 eV on average.", "The remaining notes are on the crystal's structure and ground state.", "Nearly all the compounds of Cm from which the hull is built are copies of like elements' compounds, so a missing competing phase is likelier than usual.", "A partly filled 5f shell has several states in r²SCAN, and a calculation can end in one that is up to 0.1 eV per atom above the lowest, with another gap and another ranking of the magnetic orders.", "The ground state's moments on curium are the spins alone, without the orbital moments that spin–orbit coupling brings. The real moments on curium, and their order, may be quite different, or they may vanish.", "r²SCAN puts the filled 5f levels of curium too high and the empty ones too low, so the real gap may be much wider than r²SCAN's, as it was by 1.5 to 2 eV in our tests of three dioxides.", "With spin–orbit coupling a gap in r²SCAN is usually too narrow, so it needn't be nearer the real one than the gap without.", "r²SCAN can choose the wrong magnetic order, or give one to a crystal that really has none."], "caution": "Some of these results are doubtful; see the notes after them.", "values": {"refractive_index_at_long_wavelengths": 1.56, "electronic_permittivity": 2.44, "refractive_index_at_589_nm": 1.58, "refractive_index_at_589_nm_by_polarisation": {"across c": 1.59, "along c": 1.56}, "birefringence_at_long_wavelengths": 0.033, "birefringence_at_589_nm": 0.036, "abbe_number": null, "onset_of_direct_absorption_at_1_per_μm_eV": 3.48, "onset_above_band_gap_eV": 0.93, "onset_of_direct_absorption_at_10_per_μm_eV": 4.28, "direct_absorption_at_589_nm_per_μm": 0, "efficiency_of_an_ideal_solar_cell_0.5_μm_thick_by_direct_absorption_percent": 1.6}, "structure": {"cell": {"a": 6.647, "c": 4.843}, "sites": [["Cs", "2d", "1/3", "2/3", 0.2927], ["Cm", "1a", 0, 0, 0], ["F", "6i", 0.1612, 0.8388, 0.7744]], "relaxed_in": "r²SCAN", "starting_structure": "a guess, made by putting other elements into another crystal's structure, with its cell estimated from like compounds, by learned potentials and a fit to DFT's volumes"}, "ground_state": {"method": "r²SCAN", "program": "dft", "energy_above_hull_meV_per_atom": 3, "magnetic_order": "ferromagnetic", "kind_of_order_is_decided_in_this_method": false}, "notes_on_the_results": {"notes": ["Every transition is moved up by 1.90 eV, which makes the least direct gap 2.56 eV, as in HSE06. That is also its band gap, to within 0.02 eV.", "The transition across r²SCAN's least direct gap, at A, is forbidden or nearly so: its Kane energy 2|p|²/m is under 0.01 eV. No transition at that point up to 3.0 eV higher has a mean Kane energy of 1 eV.", "Direct absorption that is under 1 per μm, but can still matter in a thick piece, begins at the least direct gap of 2.56 eV.", "Some polarisation reaches 1 per μm at 3.47 eV, but from 3.50 to 4.22 eV none does, and only at 4.29 eV do they all. By axis, it is first reached at 4.23 eV across c and 3.47 eV along c. In between, the strongest absorption falls back to 0.00 per μm, at 4.00 eV.", "Up to 10 eV, the mean ε₂, smoothed by 0.1 eV, has 5 peaks, of which the lowest in energy and the most prominent are 0.68 at 4.3 eV, 2.8 at 5.9 eV, 0.81 at 7.4 eV and 1.2 at 8.8 eV.", "The mean index rises by 0.0271 from 656 to 486 nm, for an Abbe number of 21.5, which doesn't count, since the crystal absorbs at or near those wavelengths.", "Sunlight (AM1.5G) offers 5.6 mA/cm² above the band gap of 2.55 eV, of which a film 500 nm thick on a mirror, with no reflection at its front, absorbs 0.8. With only the radiative loss of a perfect absorber with that gap, a film's efficiency would be 1.6%. That is as uncertain as the absorption near the edge.", "The shift exceeds the gap that it corrects, so the strength of the absorption near the edge is uncertain. Where that absorption is strong, the index is uncertain too, even at long wavelengths. In a magnet one shift for all transitions is crude, and those within an ion's own shell, which colour many such crystals, are missing. If p, d or f levels of Cm form a band edge, spin–orbit coupling mixes them, which can brighten a weak or forbidden transition, though not one that parity forbids, and can shrink the spread between polarisations. r²SCAN misplaces the f levels of Cm, so the transitions from or to them are unreliable.", "A weaker band lies below the main absorption, and the onset at 1 per μm may be either's.", "The remaining notes are on the crystal's structure and ground state.", "The magnetic order is undecided, since the lowest states are too close to rank with confidence."]}, "run_times": {"this_property": ["HSE06 single point with band energies, 2 runs (9 atoms, 60 k-points, bands at 3 k-points, spin-polarised): 87 to 89 s each on 16 vCPUs (Intel Xeon).", "PBEsol+U single point, 2 runs (9 atoms, 18 k-points, spin-polarised): 12 to 13 s each on 4 vCPUs (Intel Xeon).", "PBEsol+U search for the lowest filling of the orbitals (9 atoms, 18 k-points, spin-polarised, light settings): 9 s on 4 vCPUs (Intel Xeon).", "r²SCAN single point with independent-particle optics, 2 runs (9 atoms, 288 k-points, spin-polarised): 76 s (1 k-point for the optics, 26 empty bands) and 19 min (48 empty bands, k·p interpolation between the k-points) on 4 vCPUs (Intel Xeon).", "Together these used 2.2 vCPU-hours."]}}